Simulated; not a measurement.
{"formula": "FeRu2Ir9", "space_group": "P4/mmm", "property": "relaxed structure and formation energy", "method": {"name": "r²SCAN", "program": "dft", "known_error": "On magnetic metals in our tests, it missed measured formation enthalpies by 0.08 eV per atom and volumes by 2% on average. Its competing phases and elements may have used any of our builds. Put on one zero, their energies agreed within 0.13 meV per atom in nine of ten, but about one magnetic run in fifty ended in another state."}, "notes": ["A learned potential took the relaxation's first steps, and DFT finished it. No distortion of lower symmetry was looked for, except any that an order of spins or orbitals brings, so the crystal may be unstable against one.", "The values with spin–orbit coupling rest on a further run, with no atom moved and the spins started along c. All the others leave it out.", "The hull is built from a list of measured and predicted phases of these elements, in the same method. Most of those were relaxed by a learned potential and then loosely by DFT, which in a few left the potential's cell as it was.", "In our tests the cohesive energies of 22 transition metals missed by 0.4 eV per atom on average, and a compound carries its elements' errors in proportion.", "The states at the Fermi level are averaged over about 0.1 eV.", "A label such as Ir1 counts that element's sites, in the structure's order.", "The formation energy is relative to ferromagnetic bcc Fe, hcp Ru and fcc Ir.", "Our list of phases has no other structure of this formula, so none was compared.", "r²SCAN puts the magnetic metals Cr, Fe and Co too low in energy beside many of their compounds, so one that has been made can seem unstable, most of all where that element is among its competing phases. In our tests, the formation energies of CoSb, Co₂P, Zr₂Co, HfCo₂, FeGe, FeSi and Cr₃Si lay about 0.1 to 0.2 eV per atom above measured ones, but those of Pt's alloys with Cr or Fe (CrPt₃, FePt, FePt₃ and Fe₃Pt) lay about as far below.", "r²SCAN can give a metal moments that are too large, or that the real one lacks, and can choose the wrong order."], "values": {"formation_energy_eV_per_atom": -0.065, "energy_above_hull_meV_per_atom": 1, "cohesive_energy_eV_per_atom": 6.85, "band_gap_eV": 0.0, "states_at_fermi_level_per_eV_per_atom": 0.75, "unenhanced_sommerfeld_coefficient_mJ_per_K2_per_mol_of_atoms": 1.76, "density_g_per_cm3": 19.72, "volume_Å3_per_atom": 13.95, "magnetic_order": "antiferromagnetic", "kind_of_order_is_decided_in_this_method": true, "net_moment_μB_per_formula_unit": 0.0, "formation_energy_with_spin_orbit_eV_per_atom": -0.072, "band_gap_with_spin_orbit_eV": 0.0, "states_at_fermi_level_with_spin_orbit_per_eV_per_atom": 0.75, "dimensions_of_bonding": 3, "is_polar": false, "nearest_neighbours_Å": {"Ru–Ir": 2.68, "Fe–Ir": 2.7, "Ir–Ir": 2.7}, "neighbours": {"Fe": "12 Ir (4 at 2.70 and 8 at 2.71 Å) [cuboctahedron]", "Ru": "12 Ir (4 at 2.68, 4 at 2.70 and 4 at 2.73 Å) [cuboctahedron]", "Ir1": "4 Fe at 2.70 Å and 8 Ir at 2.71 Å [cuboctahedron]", "Ir2": "8 Ir at 2.70 Å and 4 Ru at 2.73 Å [cuboctahedron]", "Ir3": "8 Ir at 2.70 Å and 4 Ru at 2.70 Å [cuboctahedron]", "Ir4": "2 Ru at 2.68 Å, 8 Ir (6 at 2.70 and 2 at 2.71 Å) and 2 Fe at 2.71 Å [cuboctahedron]"}, "shortest_distances_of_other_pairs_Å": {"Fe–Ru": 3.8, "Fe–Fe": 3.82, "Ru–Ru": 3.82}, "lowest_mixture_of_other_formulas": [{"formula": "RuIr5", "space_group": "Cmmm", "share_of_atoms": 0.75, "formation_energy_eV_per_atom": -0.038, "structure_is_from": "Alexandria"}, {"formula": "FeIr", "space_group": "Pm-3m", "share_of_atoms": 0.167, "formation_energy_eV_per_atom": -0.2, "structure_is_by_analogy": true}, {"formula": "RuIr", "space_group": "Pmma", "share_of_atoms": 0.083, "formation_energy_eV_per_atom": -0.052, "structure_is_from": "our own calculations"}], "energy_above_that_mixture_meV_per_atom": 1}, "structure": {"cell": {"a": 3.818, "c": 11.484}, "sites": [["Fe", "1a", 0, 0, 0], ["Ru", "2g", 0, 0, 0.3305], ["Ir", "1c", 0.5, 0.5, 0], ["Ir", "2e", 0, 0.5, 0.5], ["Ir", "2h", 0.5, 0.5, 0.3341], ["Ir", "4i", 0, 0.5, 0.1673]], "relaxed_in": "r²SCAN", "before_relaxation": {"source": "a calculated one from the Alexandria database", "space_group": "P4/mmm", "cell": {"a": 3.85, "c": 11.539}, "sites": [["Fe", "1a", 0, 0, 0], ["Ru", "2g", 0, 0, 0.3301], ["Ir", "1c", 0.5, 0.5, 0], ["Ir", "2e", 0, 0.5, 0.5], ["Ir", "2h", 0.5, 0.5, 0.3339], ["Ir", "4i", 0, 0.5, 0.1656]]}}, "run_times": {"relaxation_and_ground_state": ["The learned potential PET-OMat, first guess at the structure, which DFT may not use (12 atoms): 8 s on 4 vCPUs (Intel Xeon).", "r²SCAN single point, 3 runs (12 atoms): from 10 s (256 k-points, light settings) to 19 s (256 k-points, spin-polarised, light settings) on 4 vCPUs (AMD EPYC), summing to 44 s.", "r²SCAN single point, 8 runs (spin-polarised): from 11 s (12 atoms, 486 k-points) to 41 s (24 atoms, 270 k-points) on 16 vCPUs (AMD EPYC), summing to 2.4 min.", "r²SCAN relaxation, 4 runs (spin-polarised, 4 steps): from 13 s (12 atoms, 256 k-points) to 57 s (24 atoms, 270 k-points) on 16 vCPUs (AMD EPYC), summing to 2.2 min.", "r²SCAN single point with band energies (24 atoms, 270 k-points, bands at 120 k-points, spin-polarised): 71 s on 16 vCPUs (AMD EPYC).", "r²SCAN single point with density of states (24 atoms, 72 k-points, 576-point k-mesh for the density of states, spin-polarised): 39 s on 16 vCPUs (AMD EPYC).", "r²SCAN+SOC single point with density of states (24 atoms, 72 k-points, 576-point k-mesh for the density of states): 2.7 min on 16 vCPUs (AMD EPYC).", "Together these used 2.5 vCPU-hours."]}}